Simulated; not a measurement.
{"formula": "Mg14CuZn", "space_group": "P-6m2", "property": "relaxed structure and formation energy", "method": {"name": "r²SCAN", "program": "dft", "known_error": "On alloys and other crystals with few anions or none in our tests, it missed measured formation enthalpies by 0.05 eV per atom and volumes by 1.5% on average. Its competing phases and elements may have used any of our builds. Put on one zero, their energies agreed within 0.13 meV per atom in nine of ten, but about one magnetic run in fifty ended in another state."}, "notes": ["A learned potential took the relaxation's first steps, and DFT finished it. No distortion of lower symmetry was looked for, except any that an order of spins or orbitals brings, so the crystal may be unstable against one.", "The hull is built from a list of measured and predicted phases of these elements, in the same method. Most of those were relaxed by a learned potential and then loosely by DFT, which in a few left the potential's cell as it was.", "In our tests the cohesive energies of 22 transition metals missed by 0.4 eV per atom on average, and a compound carries its elements' errors in proportion.", "The states at the Fermi level are averaged over about 0.1 eV.", "A label such as Mg1 counts that element's sites, in the structure's order.", "The formation energy is relative to hcp Mg, fcc Cu and hcp Zn.", "The relaxed crystal is itself among the listed phases, one from the Materials Project."], "structure": {"cell": {"a": 6.224, "c": 9.924}, "sites": [["Mg", "2g", 0, 0, 0.2511], ["Mg", "3j", 0.8344, 0.1656, 0], ["Mg", "3k", 0.8332, 0.1668, 0.5], ["Mg", "6n", 0.495, 0.505, 0.2467], ["Cu", "1c", "1/3", "2/3", 0], ["Zn", "1d", "1/3", "2/3", 0.5]], "relaxed_in": "r²SCAN", "before_relaxation": {"source": "a calculated one from the Alexandria database", "space_group": "P-6m2", "cell": {"a": 6.197, "c": 10.215}, "sites": [["Mg", "2g", 0, 0, 0.2503], ["Mg", "3j", 0.8342, 0.1658, 0], ["Mg", "3k", 0.833, 0.167, 0.5], ["Mg", "6n", 0.4962, 0.5038, 0.2451], ["Cu", "1c", "1/3", "2/3", 0], ["Zn", "1d", "1/3", "2/3", 0.5]]}}, "values": {"formation_energy_eV_per_atom": 0.023, "energy_above_hull_meV_per_atom": 62, "cohesive_energy_eV_per_atom": 1.81, "band_gap_eV": 0.0, "states_at_fermi_level_per_eV_per_atom": 0.35, "unenhanced_sommerfeld_coefficient_mJ_per_K2_per_mol_of_atoms": 0.83, "density_g_per_cm3": 2.34, "volume_Å3_per_atom": 20.81, "magnetic_order": "none", "dimensions_of_bonding": 3, "is_polar": false, "nearest_neighbours_Å": {"Mg–Cu": 3.01, "Mg–Mg": 3.02, "Mg–Zn": 3.06}, "neighbours": {"Mg1": "12 Mg (3 at 3.06, 3 at 3.07 and 6 at 3.11 Å) [anticuboctahedron]", "Mg2": "10 Mg at 3.06 to 3.13 Å and 2 Cu at 3.11 Å [anticuboctahedron]", "Mg3": "10 Mg (2 at 3.06 and 8 at 3.11 Å) and 2 Zn at 3.11 Å [anticuboctahedron]", "Mg4": "1 Cu at 3.01 Å, 10 Mg at 3.02 to 3.20 Å and 1 Zn at 3.06 Å [anticuboctahedron]", "Cu": "12 Mg (6 at 3.01 and 6 at 3.11 Å) [anticuboctahedron]", "Zn": "12 Mg (6 at 3.06 and 6 at 3.11 Å) [anticuboctahedron]"}, "lowest_mixture_of_other_formulas": [{"formula": "Mg", "share_of_atoms": 0.812}, {"formula": "MgCuZn", "space_group": "Imma", "share_of_atoms": 0.188, "formation_energy_eV_per_atom": -0.208, "structure_is_from": "the Materials Project"}], "energy_above_that_mixture_meV_per_atom": 62}, "notes_on_the_results": {"notes": ["Another structure of this formula, one from the Materials Project in space group Amm2, lies 1 meV per atom below the crystal, which counts as a tie, and has nearly the same volume.", "No moments survive from a start with parallel spins."]}, "run_times": {"relaxation_and_ground_state": ["The learned potential PET-MAD, first guess at the structure, which DFT may not use (16 atoms): 11 s on 4 vCPUs (AMD EPYC).", "r²SCAN single point, 3 runs (16 atoms): from 18 s (144 k-points, light settings) to 37 s (144 k-points, spin-polarised, light settings) on 4 vCPUs (AMD EPYC), summing to 79 s.", "r²SCAN single point (16 atoms, 847 k-points): 19 s on 16 vCPUs (AMD EPYC).", "r²SCAN relaxation, 2 runs (16 atoms, 4 steps): 11 s (144 k-points) and 26 s (847 k-points) on 16 vCPUs (AMD EPYC).", "r²SCAN single point with band energies (16 atoms, 196 k-points, bands at 88 k-points): 17 s on 16 vCPUs (AMD EPYC).", "Together these used 25 vCPU-minutes."]}}